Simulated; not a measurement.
{"formula": "Rb2AlPu3O12", "space_group": "R-3m", "property": "effective masses", "method": {"name": "r²SCAN without spin–orbit coupling or phonons, as the bare bands' conductivity masses, averaged over each edge's carriers at 300 K", "program": "The DFT code and BoltzTraP2 26.3.1"}, "notes": ["A carrier's mass is the harmonic mean over directions.", "The distance to the next band is the least at one k-point, among the states within 0.1 eV of the edge.", "The masses are averaged over magnetic domains.", "A density-of-states mass is that of one band with both spins which would hold as many carriers.", "The moments are held in their order, which a real crystal may have lost at 300 K. Another order, even of nearly the same energy, can halve or double a heavy mass.", "Values are capped at 50 mₑ. A heavier mass is only rough, and the interpolation's noise can make it far too light.", "In reality an actinide's 5f bands are much changed by spin–orbit coupling and by correlation, which are left out, so the figures for any edge that is made of them are only a rough guide.", "Coordinates of k are in the reciprocal axes of the conventional cell.", "The remaining notes are on the crystal's structure and ground state.", "A partly filled 5f shell has several states in r²SCAN, and a calculation can end in one that is up to 0.1 eV per atom above the lowest, with another gap and another ranking of the magnetic orders.", "r²SCAN puts the filled 5f levels of plutonium too high and the empty ones too low, so the real gap may be much wider than r²SCAN's, as it was by 1.5 to 2 eV in our tests of three dioxides.", "With spin–orbit coupling a gap in r²SCAN is usually too narrow, so it needn't be nearer the real one than the gap without.", "r²SCAN can choose the wrong magnetic order, or give one to a crystal that really has none."], "caution": "Some of these results are doubtful; see the notes after them.", "structure": {"cell": {"a": 7.775, "c": 16.948}, "sites": [["Rb", "6c", 0, 0, 0.3697], ["Al", "3a", 0, 0, 0], ["Pu", "9d", 0.5, 0, 0.5], ["O", "18h", 0.1169, 0.8831, 0.9382], ["O", "18h", 0.1282, 0.8718, 0.1988]], "relaxed_in": "r²SCAN", "starting_structure": "a calculated one from the Alexandria database"}, "values": {"electron_mass_mₑ": 5.9, "electron_masses_by_direction_mₑ": {"in the ab plane": 4.8, "along c": 11}, "electron_density_of_states_mass_mₑ": 4.1, "effective_density_of_conduction_states_at_300_K_per_cm3": 2.1e+20, "conduction_bottom_at": "Γ", "distance_to_the_next_conduction_band_of_its_spin_eV": 0.0, "distance_to_the_conduction_bottom_of_the_other_spin_eV": 0.46, "hole_mass_mₑ": 38, "hole_masses_by_direction_mₑ": {"in the ab plane": 28, "along c": "over 50"}, "hole_density_of_states_mass_mₑ": 14, "effective_density_of_valence_states_at_300_K_per_cm3": 1.2e+21, "valence_top_at": "zone-boundary point k = (0, 0.5, 1)", "distance_to_the_next_valence_band_of_its_spin_eV": 0.0, "distance_to_the_valence_top_of_the_other_spin_eV": 0.58}, "ground_state": {"method": "r²SCAN", "program": "dft", "energy_above_hull_meV_per_atom": 89, "magnetic_order": "ferromagnetic", "kind_of_order_is_decided_in_this_method": false}, "notes_on_the_results": {"notes": ["Holes, whose edge lies at the zone-boundary point k = (0, 0.5, 1): 28.5 mₑ in the ab plane and 120 along c, with a harmonic mean of 38.3. Their density-of-states mass, that of one band with both spins which would hold as many carriers as all their valleys do, is 13.5 mₑ. At the edge's own wavevector, the next band of its spin lies 0.16 eV lower. Among the states within 0.1 eV of the edge, that vertical distance falls to zero. The other spin's edge lies about 0.58 eV lower.", "HSE06 puts the conduction bottom at zone-boundary point k = (0, 0, 1.5), so the electrons' masses may differ from these.", "HSE06 puts the valence top at Γ, so the holes' masses may differ from these.", "The gap of these bands, 0.89 eV, is well under HSE06's, 2.37, so their edges may be other states than the real ones, or have other shapes.", "The remaining notes are on the crystal's structure and ground state.", "The ground state's moments on plutonium are the spins alone, without the orbital moments that spin–orbit coupling brings. The real moments on plutonium, and their order, may be quite different, or they may vanish.", "The magnetic order is undecided, since an order that lay near or below parallel spins in rougher runs has no final run on this structure.", "A distortion to a lower symmetry strains the crystal by up to 0.8% and shifts atoms by up to 0.10 Å, which is averaged out in the structure that is given."], "on_the_method": {"known_error": "We have no test on magnets or on bands as narrow as its electrons' and holes', whose masses depend strongly on the functional, and whose real carriers often hop as small polarons."}}, "run_times": {"this_property": ["r²SCAN single point with band energies, 4 runs (18 atoms, 135 k-points, spin-polarised): from 1.9 min (bands at 55 k-points) to 4.9 min (bands at 320 k-points) on 16 vCPUs (Intel Xeon), summing to 13 min.", "BoltzTraP2, band interpolation and Boltzmann transport (18 atoms, 8 bands, 311 irreducible k-points): 5 s on 4 vCPUs (AMD EPYC).", "Together these used 3.4 vCPU-hours."]}}